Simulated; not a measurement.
{"formula": "BiPtS", "space_group": "P2_13", "property": "relaxed structure and formation energy", "method": {"name": "r²SCAN", "program": "dft", "known_error": "On compounds other than oxides and halides in our tests, it missed measured formation enthalpies by 0.06 eV per atom and volumes by 1.6% on average. Its competing phases and elements may have used any of our builds. Put on one zero, their energies agreed within 0.13 meV per atom in nine of ten, but about one magnetic run in fifty ended in another state."}, "notes": ["A learned potential took the relaxation's first steps, and DFT finished it. No distortion of lower symmetry was looked for, except any that an order of spins or orbitals brings, so the crystal may be unstable against one.", "The values with spin–orbit coupling rest on a further run, with no atom moved. All the others leave it out. In our tests on four compounds of Pb, formation energies lay 0.12 eV per atom below measured enthalpies on average without the coupling, and 0.03 below with it.", "The hull is built from a list of measured and predicted phases of these elements, in the same method. Most of those were relaxed by a learned potential and then loosely by DFT, which in a few left the potential's cell as it was.", "In our tests the cohesive energies of 22 transition metals missed by 0.4 eV per atom on average, and a compound carries its elements' errors in proportion.", "Without spin–orbit coupling, which lowers free atoms of Tl, Pb, Bi and Po, the cohesive energy is too high.", "The states at the Fermi level are averaged over about 0.1 eV.", "The formation energy is relative to rhombohedral Bi, fcc Pt and orthorhombic S₈.", "Our list of phases has no other structure of this formula, so none was compared."], "values": {"formation_energy_eV_per_atom": -0.363, "energy_above_hull_meV_per_atom": 57, "cohesive_energy_eV_per_atom": 4.0, "band_gap_eV": 0.0, "states_at_fermi_level_per_eV_per_atom": 0.47, "unenhanced_sommerfeld_coefficient_mJ_per_K2_per_mol_of_atoms": 1.12, "density_g_per_cm3": 11.3, "volume_Å3_per_atom": 21.37, "magnetic_order": "none", "formation_energy_with_spin_orbit_eV_per_atom": -0.293, "band_gap_with_spin_orbit_eV": 0.0, "states_at_fermi_level_with_spin_orbit_per_eV_per_atom": 0.47, "dimensions_of_bonding": 3, "is_polar": false, "nearest_neighbours_Å": {"Pt–S": 2.55, "Bi–S": 2.67}, "neighbours": {"Bi": "1 S at 2.67 Å and 3 Pt at 2.74 Å [3 more S at 3.50 Å]", "Pt": "3 S at 2.55 Å and 3 Bi at 2.74 Å", "S": "3 Pt at 2.55 Å and 1 Bi at 2.67 Å"}, "shortest_distances_of_other_pairs_Å": {"Bi–Bi": 3.89}, "lowest_mixture_of_other_formulas": [{"formula": "PtS", "space_group": "P4_2/mmc", "share_of_atoms": 0.417, "formation_energy_eV_per_atom": -0.546, "structure_is_from": "the Materials Project"}, {"formula": "PtBi2", "space_group": "Pbca", "share_of_atoms": 0.375, "formation_energy_eV_per_atom": -0.276, "structure_is_from": "the Materials Project"}, {"formula": "Bi2S3", "space_group": "Pnma", "share_of_atoms": 0.208, "formation_energy_eV_per_atom": -0.427, "structure_is_from": "the Materials Project"}], "energy_above_that_mixture_meV_per_atom": 57}, "structure": {"cell": {"a": 6.353}, "sites": [["Bi", "4a", 0.3722, 0.3722, 0.3722], ["Pt", "4a", 0.0184, 0.0184, 0.0184], ["S", "4a", 0.6146, 0.6146, 0.6146]], "relaxed_in": "r²SCAN", "before_relaxation": {"source": "a calculated one, made by putting other elements into a structure from the Materials Project or the Crystallography Open Database and relaxing it with the learned potential PET-OMat", "space_group": "P2_13", "cell": {"a": 6.388}, "sites": [["Bi", "4a", 0.3722, 0.3722, 0.3722], ["Pt", "4a", 0.0224, 0.0224, 0.0224], ["S", "4a", 0.6171, 0.6171, 0.6171]]}}, "notes_on_the_results": {"notes": ["Through its 3 S, Pt shares corners with 6 Pt (Pt–S–Pt 116°). That count leaves out Bi.", "The relaxed crystal is itself among the listed phases, one built by analogy with a form of BiPtSe.", "No lower state came from starting with parallel or opposed spins."]}, "run_times": {"relaxation_and_ground_state": ["r²SCAN single point, 11 runs: from 5 s (12 atoms, 128 k-points, light settings) to 88 s (24 atoms, 64 k-points, spin-polarised, light settings) on 4 vCPUs, summing to 6.1 min.", "r²SCAN relaxation (12 atoms, 250 k-points, 4 steps): 27 s on 4 vCPUs (Intel Xeon Platinum 8124M).", "r²SCAN single point with band energies (12 atoms, 250 k-points, bands at 60 k-points): 21 s on 4 vCPUs (Intel Xeon 6975P-C).", "r²SCAN single point with density of states (12 atoms, 5×5×5 k-mesh, 10×10×10 k-mesh for the density of states): 38 s on 4 vCPUs (Intel Xeon Platinum 8488C).", "r²SCAN+SOC single point with density of states (12 atoms, 5×5×5 k-mesh, 10×10×10 k-mesh for the density of states): 93 s on 4 vCPUs (Intel Xeon 6975P-C).", "Together these used 36 vCPU-minutes."]}}